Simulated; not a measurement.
{"material": "amorphous As₃₂Si₂₅Te₄₃", "nominal_atomic_percent": {"As": 32.0, "Si": 25.0, "Te": 43.0}, "how_its_cells_were_made": "A learned potential (a NEP) cooled 6 melts of about 100 atoms (starting temperature 1200 K) at 0.7 K/ps, under 0.3 GPa, and another, PET-MAD, annealed them. VASP, in r²SCAN+rVV10 without spin, then relaxed each glass's atoms and volume at 0 K. The melts were cooled under a load, which was chosen to bring six trial glasses near their measured densities. So fast a quench leaves more disorder than a real glass has, and the composition may really crystallise or unmix.", "cell": "Number 4 of 6. One cell's values scatter about the glass's.", "atoms_in_the_cell": {"As": 32, "Si": 25, "Te": 43}, "structure": {"method": "A learned potential's quench, last relaxed in r²SCAN+rVV10 by our DFT code.", "cubic_cell_side_angstrom": 14.683, "positions_angstrom": {"As": [[4.77, 12.4, 14.44], [4.18, 10.77, 7.64], [13.41, 8.09, 10.85], [13.56, 4.37, 9.2], [11.24, 10.54, 8.64], [13.15, 13.58, 8.74], [5.52, 5.09, 3.98], [11.31, 6.05, 3.44], [0.82, 0.81, 10.21], [5.04, 10.28, 3.92], [11.67, 12.48, 7.04], [11.24, 10.12, 4.19], [5.4, 13.36, 2.03], [3.53, 12.16, 3.19], [4.1, 3.19, 11.53], [11.46, 1.79, 10.92], [8.16, 8.09, 3.8], [4.3, 1.37, 8.11], [1.0, 7.19, 13.86], [14.17, 0.59, 6.05], [5.88, 6.72, 10.95], [5.77, 2.67, 4.6], [7.94, 11.28, 6.47], [5.09, 8.96, 11.96], [7.89, 0.28, 6.97], [12.89, 11.52, 10.17], [10.17, 9.79, 0.71], [14.37, 8.19, 8.55], [12.81, 7.16, 1.81], [0.97, 11.84, 7.44], [2.71, 11.56, 0.75], [13.39, 9.57, 5.25]], "Si": [[11.27, 3.72, 9.48], [8.09, 2.88, 1.12], [5.59, 11.56, 5.9], [10.19, 0.94, 7.31], [0.14, 10.46, 9.19], [13.73, 11.78, 6.01], [6.18, 3.15, 12.66], [6.28, 9.86, 10.07], [3.87, 5.55, 11.53], [11.17, 0.08, 9.3], [1.0, 7.89, 11.55], [5.53, 2.7, 9.71], [12.14, 9.45, 2.08], [10.41, 7.95, 4.64], [12.47, 8.99, 7.4], [14.49, 0.89, 14.22], [9.27, 6.59, 2.27], [12.33, 12.34, 14.53], [13.71, 2.36, 10.44], [4.85, 3.27, 6.71], [10.9, 1.32, 1.14], [7.87, 12.92, 8.27], [1.79, 3.81, 4.47], [0.15, 6.85, 3.09], [12.92, 5.79, 11.06]], "Te": [[3.16, 5.68, 13.95], [10.55, 7.36, 7.08], [5.58, 8.58, 8.02], [6.94, 11.23, 2.32], [7.2, 9.86, 13.21], [9.98, 3.05, 14.14], [13.96, 11.06, 1.35], [1.4, 4.82, 2.19], [10.09, 3.44, 7.31], [3.53, 14.35, 13.17], [8.62, 9.34, 10.84], [9.46, 13.17, 10.24], [2.01, 6.16, 9.99], [1.97, 2.49, 8.58], [14.5, 13.38, 4.17], [2.17, 9.88, 6.15], [1.81, 8.78, 2.89], [11.62, 0.3, 5.27], [10.39, 5.68, 10.78], [7.53, 6.06, 5.37], [8.45, 13.37, 4.92], [3.17, 9.02, 0.4], [13.55, 5.34, 13.44], [14.6, 6.34, 5.48], [7.18, 5.18, 1.69], [11.29, 10.54, 13.12], [4.66, 13.81, 5.56], [6.29, 4.64, 8.29], [6.02, 1.82, 0.17], [13.55, 13.72, 12.8], [10.33, 13.55, 0.86], [7.47, 1.7, 11.02], [9.81, 7.32, 14.6], [0.6, 2.63, 12.42], [14.15, 3.1, 5.2], [5.86, 12.4, 9.81], [3.13, 5.11, 6.19], [13.34, 1.89, 1.57], [9.37, 1.93, 3.1], [3.38, 1.89, 3.82], [2.02, 0.52, 0.64], [1.87, 10.24, 11.08], [7.04, 5.53, 12.99]]}}, "density": {"method": "The volume that VASP's r²SCAN+rVV10 gave after the learned potential's quench.", "known_error": "It was about 4% under the measured density in 32 chalcogenide glasses and films.", "g_per_cm3": 4.5}, "thermal_conductivity": {"method": "Calculated by the harmonic theory of Allen and Feldman, in r²SCAN+rVV10 without spin, by our plane-wave PAW DFT code. That relaxed the cell's atoms again at its volume, to 0.003 eV/Å, and found its force constants by perturbation theory, at 300 eV and Γ. They were interpolated to 4×4×4 wavevectors, with the long-ranged forces of the Born charges. A mode's diffusivity sums its couplings to the others by the heat flux, and we gave that sum's delta function a Gaussian's standard deviation of 0.41 meV, which is four spacings of the lower half of the modes. The modes have Bose–Einstein statistics, and the structure is frozen at every temperature. Anharmonicity, the long free paths of sound waves, any electrons' heat and a film's interfaces are left out.", "known_error": "It usually reads low, and it failed its check on changes. For about 35 chalcogenide glasses and films at room temperature, it gave a median of about 0.75 of the measured value, and 0.6 to 1.15 for eight in ten. Most bulk selenides read about 0.7, as did Ge₂Sb₂Te₅, the best-measured film, while one laboratory's films and two Te-rich glasses mostly read high. It followed the changes among bulk Ge–Ga–Se glasses, but among like tellurides it did worse than assuming none. Other temperatures are unchecked, and many such glasses soften or crystallise below 600 K.", "at_300_k_w_per_m_k": 0.136, "along_x_y_and_z_at_300_k_w_per_m_k": [0.137, 0.14, 0.133], "by_temperature_w_per_m_k": {"100 K": 0.124, "150 K": 0.13, "200 K": 0.134, "250 K": 0.135, "300 K": 0.136, "400 K": 0.138, "500 K": 0.138, "600 K": 0.139}}, "dielectric_response": {"method": "Perturbation theory in r²SCAN+rVV10 by our DFT code, on one shifted k-point, with the ions' part from the harmonic modes at Γ. One soft mode can dominate that part in a cell.", "known_error": "These weren't checked against measurements, and defect levels in a quenched cell's gap can inflate them. In 99 chalcogenide cells the electronic constant was a median 6% above that of a method in VASP, and the static one 9%. In this cell, the program warned that the k-points may be too few for this response.", "electronic_dielectric_constant": 11.4, "static_dielectric_constant": 21.0, "mean_born_charges_e": {"As": -0.08, "Si": 1.79, "Te": -0.98}}, "run_times": ["r²SCAN+rVV10 relaxation, perturbation theory with a field and Allen–Feldman sums in our DFT code (100 atoms): 1,102 s on 16 vCPUs (AMD EPYC)."]}